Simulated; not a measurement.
{"formula": "GeO2", "space_group": "P4_12_12", "property": "point defect", "of": {"defect": "Al on Ge's site"}, "method": {"name": "r²SCAN supercell at one k-point, searched from several starting structures in PBEsol, relaxed in VASP, given its energies by single points in our DFT code, corrected for its size, and set against HSE06's band edges", "program": "VASP 6.6.1 for the supercells' structures, with our DFT code for their energies, our DFT code for the band edges and the permittivity, and pydefect 0.10.1 for the correction", "known_error": "Twenty-four acceptors' levels were 0.26 eV from measured ones on average, and mostly too deep, and localised holes were up to 0.8 eV too deep; formation energies were 0.5 eV off for Schottky and Frenkel pairs, nearly all in halides, and a like calculation of neutral oxygen vacancies was 0.8 eV off. All those tests but the oxygen vacancies' had VASP's energies for the supercells, and not our DFT code's. The cells weren't relaxed again in our DFT code, which would usually change the energies only slightly. A capture's relaxation and emission peak are more sensitive to that."}, "notes": ["Charges from +1 to −1 were calculated, in a supercell of 48 atoms whose images lie 10.0 Å apart. There, at one mean-value k-point, away from Γ, VASP relaxed eleven defect structures with PBEsol, and then, with r²SCAN, the best at each charge that the defect held. A relaxation stops, often at its first step in the second functional, once it is predicted to gain under 4 meV more in the first or 8 meV in the second, and that gain is counted. One that runs out of steps may have up to 50 meV left. The size correction (after Kumagai and Oba) uses a static permittivity of 4.7 to 5.7 by axis.", "The remaining notes are on the crystal's structure and ground state.", "The gap in r²SCAN is typically 20 to 30% too narrow, by our tests."], "caution": "Some of these results are doubtful; see the notes after them.", "values": {"host_band_gap_eV": 5.45, "stable_charges": [0, -1], "further_charges_may_be_stable": true, "transition_levels": [{"charges": "0/-1", "above_valence_band_eV": 2.37, "below_conduction_band_eV": 3.08, "kind": "hole localised at the defect"}], "formation_energy_with_fermi_level_at_valence_band_top_eV": {"+1": null, "0": 2.18, "-1": 4.55}, "formation_energy_with_fermi_level_in_mid_gap_eV": 1.83, "growth_for_these_energies": {"favours_the_defect": "most", "chemical_potentials_from_elements_at_0_K_eV": {"Al": -6.78, "Ge": -3.04}, "in_equilibrium_with": ["O₂ gas at 1000 K and 1 bar", "solid Al₂GeO₅ (structure by analogy)"]}, "unpaired_electrons": {"0": 1, "-1": 0}, "capture_of_a_carrier": {"charge_before": 0, "captures": "electron", "zero_phonon_line_eV": 3.08, "relaxation_energy_eV": 1.22, "mean_phonon_energy_meV": 65, "huang_rhys_factor": 18.7, "classical_barrier_to_nonradiative_capture_eV": 0.71, "emission_peak_if_radiative_eV": 1.86, "emission_width_at_300_K_eV": 0.72}}, "structure": {"cell": {"a": 4.98, "c": 7.11}, "sites": [["Ge", "4a", 0.1742, 0.1742, 0], ["O", "8b", 0.1671, 0.7742, 0.4573]], "relaxed_in": "r²SCAN", "starting_structure": "a calculated one from the Materials Project"}, "ground_state": {"method": "r²SCAN", "program": "our DFT code", "energy_above_hull_meV_per_atom": 72, "magnetic_order": "none"}, "notes_on_the_results": {"notes": ["Aligned by the mean electrostatic potential, HSE06's valence-band top lies 0.86 eV below r²SCAN's, and its conduction-band bottom 0.37 eV above r²SCAN's, whose gap is 4.21 eV with the supercell's settings. Unless it is said below, a deep level stays put while those edges move, so its depth changes by that edge's shift.", "The formation energies and levels are from single points in our DFT code with r²SCAN, at the same k-point, on the structures that VASP relaxed: the perfect cell's and the defect's at charges of +1, 0 and −1, and also as the trapped hole distorts it. The elements' energies are our DFT code's too, as the chemical potentials are. The structures, the spins, the orbitals that decide which states count and the relaxation that follows a capture are VASP's. So are r²SCAN's own gap and band edges above, and the energy by which the perfect crystal traps a carrier, which therefore compares only roughly with the energies here.", "At the level (0/−1) the hole is localised on a single O (one with 1 Al and 1 Ge neighbours). Its energy is taken from the orbital that it empties, in the distorted cell with that orbital filled, since r²SCAN would spread it out, and moves with the valence-band top from r²SCAN to HSE06. It isn't known whether the defect can turn positive, since no starting structure put a second hole into the first one's distortion.", "At a charge of −1, it has 4 O at 1.74 Å, where Ge had 4 O at 1.75 Å. At a charge of 0 the defect has the localised hole. 85% of its orbital is on one O. The O's bond to Ge, of 1.72 Å, lengthens by 0.11 Å, and its bond to Al, of 1.74 Å, lengthens by 0.14 Å.", "At a charge of +1 it or the atoms near it can rearrange, but the best such structure that was found didn't come out stable: it has 4 O at 1.68 to 1.85 Å, where Ge had 4 O at 1.75 Å, and lies 0.4 Å off the site, and one O atom has moved 1.5 Å off its site, and two O have formed a bond of 1.55 Å.", "At a charge of 0 the defect can capture an electron from the conduction-band bottom, which frees 3.08 eV. The atoms then move, by 2.5 amu^½ Å in mass-weighted distance, and give 1.22 eV to phonons, so the emission peaks at 1.86 eV. Of that relaxation, 0.37 eV is the correction for the cell's size, mostly for the ions' polarisation beyond it. The motion and its forces are only those within the cell. By the forces that set off that motion, the phonons' mean energy is 65 meV, and so the Huang–Rhys factor is 19. That makes the band 0.67 eV wide at half its height in the cold, and 0.72 eV at 300 K. The two states' parabolas cross 0.71 eV up, which is the classical barrier to capture without light. Any error in HSE06's gap passes into these energies. Stiff modes rule the phonons' mean energy, so the Huang–Rhys factor is a lower bound. In our tests in GaN, this method's emission peaks were 0.15 to 0.9 eV too low.", "By this method a hole also traps itself in the perfect crystal, by 0.70 eV, so no more than the rest of its depth binds it to the defect.", "O₂ is taken as no richer than at 1000 K and 1 bar, and all else is at 0 K. With the Fermi level less than 0.90 eV below the conduction-band bottom its energy is below zero, so it would form until it had pushed the Fermi level back.", "Only the nearest neighbours are listed, so longer bonds may be left out. HSE06 often makes so wide a gap too narrow, by a few tenths of an eV or, in the widest, by over 2 eV, so levels may lie further from one edge or both than is given, and one just inside the true gap may be missed. The edges' error also passes into the formation energies of charged states, and of those with a shallow or localised carrier.", "With two or more holes, this defect may have a lower structure than the search found, since two O atoms can then bond, and not every pair was tried. So the values that this is likeliest to change aren't given, and the others are for the structures that were found.", "The remaining notes are on the crystal's structure and ground state.", "The crystal lies 72 meV per atom above another structure of this formula, one from the Materials Project in space group P4_2/mnm."]}, "run_times": {"this_property": ["Our DFT code, r²SCAN single point (12 atoms, 64 k-points): 4 s on 4 vCPUs (AMD EPYC 9R45).", "Our DFT code, HSE06 single point (12 atoms, 32 k-points): 11 s on 16 vCPUs (AMD EPYC).", "Our DFT code, r²SCAN single point with band energies (12 atoms, 108 k-points, bands at 4 k-points): 6 s on 4 vCPUs (Intel Xeon 6975P-C).", "Our DFT code, r²SCAN DFPT Γ-point phonons, permittivity and Born charges with their ground state (12 atoms, 64 k-points, further k-points of its own for the field's response): 24 s on 16 vCPUs (AMD EPYC).", "pydefect, finite-size charge corrections, 19 runs: 2 to 3 s each on 4 vCPUs (AMD EPYC), summing to 48 s.", "Our DFT code, r²SCAN single point, 5 runs (48 atoms, 1 k-point): from 13 s to 48 s (spin-polarised) on 4 vCPUs (Intel Xeon), summing to 2.1 min.", "Our DFT code, r²SCAN single point with band energies (12 atoms, 108 k-points, bands at 14 k-points): 12 s on 4 vCPUs (Intel Xeon).", "Its runs, timed or not, include those on the perfect crystal, and any on an element, but not those behind its hull of competing phases."]}}